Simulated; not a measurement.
{"formula": "La6Pt2Se3S", "space_group": "C2/m", "property": "relaxed structure and formation energy", "method": {"name": "r²SCAN+rVV10", "program": "dft"}, "notes": ["A learned potential took the relaxation's first steps, and DFT finished it. No distortion of lower symmetry was looked for, except any that an order of spins or orbitals brings, so the crystal may be unstable against one.", "The values with spin–orbit coupling rest on a further run, with no atom moved. All the others leave it out.", "The hull is built from a list of measured and predicted phases of these elements, in the same method. Most of those were relaxed by a learned potential and then loosely by DFT, which in a few left the potential's cell as it was.", "In our tests the cohesive energies of 22 transition metals missed by 0.4 eV per atom on average, and a compound carries its elements' errors in proportion.", "The states at the Fermi level are averaged over about 0.1 eV.", "A label such as La1 counts that element's sites, in the structure's order.", "The formation energy is relative to double hcp La, fcc Pt, trigonal Se and orthorhombic S₈.", "Our list of phases has no other structure of this formula, so none was compared."], "structure": {"cell": {"a": 19.1, "b": 4.178, "c": 8.671, "beta": 105.17}, "sites": [["La", "4i", 0.1662, 0, 0.6011], ["La", "4i", 0.1682, 0, 0.0717], ["La", "4i", 0.4986, 0, 0.2571], ["Pt", "4i", 0.3346, 0, 0.1665], ["Se", "2a", 0, 0, 0], ["Se", "4i", 0.3366, 0, 0.6622], ["S", "2c", 0, 0, 0.5]], "relaxed_in": "r²SCAN+rVV10", "before_relaxation": {"source": "a calculated one from the Alexandria database", "space_group": "C2/m", "cell": {"a": 19.061, "b": 4.207, "c": 8.722, "beta": 104.98}, "sites": [["La", "4i", 0.1651, 0, 0.5965], ["La", "4i", 0.1688, 0, 0.0733], ["La", "4i", 0.4985, 0, 0.2572], ["Pt", "4i", 0.3345, 0, 0.1674], ["Se", "2a", 0, 0, 0], ["Se", "4i", 0.3363, 0, 0.6633], ["S", "2c", 0, 0, 0.5]]}}, "values": {"formation_energy_eV_per_atom": -1.913, "energy_above_hull_meV_per_atom": 48, "cohesive_energy_eV_per_atom": 5.98, "band_gap_eV": 0.0, "states_at_fermi_level_per_eV_per_atom": 0.69, "unenhanced_sommerfeld_coefficient_mJ_per_K2_per_mol_of_atoms": 1.63, "density_g_per_cm3": 7.42, "volume_Å3_per_atom": 27.83, "magnetic_order": "none", "formation_energy_with_spin_orbit_eV_per_atom": -1.904, "band_gap_with_spin_orbit_eV": 0.0, "states_at_fermi_level_with_spin_orbit_per_eV_per_atom": 0.69, "dimensions_of_bonding": 3, "is_polar": false, "nearest_neighbours_Å": {"La–Pt": 2.91, "La–S": 2.96, "La–Se": 3.04}, "neighbours": {"La1": "2 Pt at 2.91 Å, 1 S at 3.06 Å and 3 Se (2 at 3.08 and 1 at 3.16 Å)", "La2": "3 Pt (2 at 2.93 and 1 at 3.07 Å) and 3 Se (1 at 3.11 and 2 at 3.13 Å)", "La3": "2 S at 2.96 Å, 1 Pt at 3.02 Å and 3 Se (1 at 3.04 and 2 at 3.06 Å)", "Pt": "6 La at 2.91 to 3.07 Å [octahedron]", "Se1": "6 La (4 at 3.06 and 2 at 3.11 Å) [SeLa₆ octahedron, angles 86 to 94°]", "Se2": "6 La at 3.04 to 3.16 Å [SeLa₆ octahedron, angles 84 to 95°]", "S": "6 La (4 at 2.96 and 2 at 3.06 Å) [SLa₆ octahedron]"}, "lowest_mixture_of_other_formulas": [{"formula": "LaPt", "space_group": "Cmcm", "share_of_atoms": 0.333, "formation_energy_eV_per_atom": -1.237, "structure_is_from": "the Materials Project"}, {"formula": "LaSe", "space_group": "Fm-3m", "share_of_atoms": 0.333, "formation_energy_eV_per_atom": -2.274, "structure_is_from": "the Materials Project"}, {"formula": "La2SeS", "space_group": "R-3m", "share_of_atoms": 0.333, "formation_energy_eV_per_atom": -2.372, "structure_is_from": "Alexandria"}], "energy_above_that_mixture_meV_per_atom": 48}, "notes_on_the_results": {"notes": ["Through its 3 Se and 1 S, La1 shares edges with 5 La, and corners with 10 La (La–Se/S–La 84 to 180°). Through its 3 Se, La2 shares edges with 3 La, and corners with 9 La (La–Se–La 84 to 180°). Through its 3 Se and 2 S, La3 shares edges with 8 La, and corners with 9 La (La–S/Se–La 87 to 180°). That count leaves out Pt.", "No lower state came from starting with parallel or opposed spins."], "on_the_method": {"known_error": "On compounds with a large volume per atom in our tests, it missed measured formation enthalpies by 0.06 eV per atom and volumes by 1.7% on average. Its competing phases and elements may have used any of our builds. Put on one zero, their energies agreed within 0.13 meV per atom in nine of ten, but about one magnetic run in fifty ended in another state."}}, "run_times": {"relaxation_and_ground_state": ["The learned potential PET-MAD, first guess at the structure, which DFT may not use (12 atoms): 14 s on 4 vCPUs (AMD EPYC).", "r²SCAN+rVV10 single point (12 atoms, 36 k-points, spin-polarised): 52 s on 4 vCPUs (AMD EPYC).", "r²SCAN+rVV10 single point, 11 runs (12 atoms): from 11 s (108 k-points, light settings) to 27 s (108 k-points, spin-polarised, light settings) on 16 vCPUs (AMD EPYC), summing to 3.3 min.", "r²SCAN+rVV10 relaxation (12 atoms, 135 k-points, 6 steps): 24 s on 16 vCPUs (AMD EPYC).", "r²SCAN+rVV10 single point with band energies (12 atoms, 160 k-points, bands at 204 k-points): 23 s on 16 vCPUs (AMD EPYC).", "r²SCAN+rVV10 single point with density of states (12 atoms, 80 k-points, 640-point k-mesh for the density of states): 25 s on 16 vCPUs (AMD EPYC).", "r²SCAN+rVV10+SOC single point with density of states (12 atoms, 80 k-points, 640-point k-mesh for the density of states): 80 s on 16 vCPUs (AMD EPYC).", "Together these used 98 vCPU-minutes."]}}